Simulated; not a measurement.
{"formula": "FeTiO3", "space_group": "P1", "property": "dielectric response", "method": {"name": "r²SCAN+U (U = 2.5 eV on Fe and 1.4 eV on Ti) finite displacements for the vibrations and the Born charges, by forces and Berry phases, and HSE06 perturbation theory for the electronic permittivity, at 0 K, in its magnetic order", "program": "dft", "known_error": "In our tests of this method on magnetic insulators in which HSE06 gave a value, most of them with a U, the electronic permittivity was typically 5% from the measured one (12 crystals, whose mean errors reached 10%), and the static one typically 7% (15, many measured at room temperature, whose mean errors reached 21%)."}, "notes": ["Perturbation theory here doesn't take r²SCAN with spin, so the electronic permittivity is HSE06's, on the same structure.", "The indices and the reflectance, at normal incidence, hold well below the gap and above the vibrations, and the polarisability is by Clausius and Mossotti's relation. A single permittivity is a mean over directions, and the single index and the reflectance follow from the mean electronic permittivity. The principal indices are listed lowest first, and the birefringence is their spread.", "Tensors have x along a and y in the plane of a and b, and a Born tensor is that of the atom at its site's listed position, with a row for each direction of the field. An element's sites are numbered in the structure's order.", "The listed frequencies are harmonic, at Γ and transverse, with each degenerate set given once. Stability away from Γ wasn't calculated.", "The static permittivity is for a cell that keeps its shape, so it leaves out any part from a piezoelectric strain.", "The remaining notes are on the crystal's structure and ground state.", "The crystal's structure is within 0.1 Å of space group P-1.", "In our tests on oxides, the gap in r²SCAN with a U missed measured ones by 0.5 eV on average, and was about as often too wide as too narrow.", "r²SCAN+U can choose the wrong magnetic order, or give one to a crystal that really has none.", "With a U, an order of the d orbitals can distort a crystal far more than it really does."], "structure": {"cell": {"a": 5.078, "b": 5.108, "c": 5.515, "alpha": 63.23, "beta": 89.99, "gamma": 60.24}, "sites": [["Fe", "1a", 0, 0, 0], ["Fe", "1a", 0.2948, 0.4211, 0.8707], ["Ti", "1a", 0.5012, 0.002, 0.497], ["Ti", "1a", 0.791, 0.4189, 0.3739], ["O", "1a", 0.0817, 0.2237, 0.1917], ["O", "1a", 0.2027, 0.1983, 0.6662], ["O", "1a", 0.426, 0.4856, 0.2057], ["O", "1a", 0.585, 0.5438, 0.6675], ["O", "1a", 0.6947, 0.8758, 0.2057], ["O", "1a", 0.8633, 0.9314, 0.6752]], "relaxed_in": "r²SCAN+U (U = 2.5 eV on Fe and 1.4 eV on Ti)", "starting_structure": "a measured one from the Crystallography Open Database"}, "values": {"static_permittivity": 20.4, "electronic_permittivity": 5.27, "ionic_permittivity": 15.2, "refractive_index": 2.3, "principal_refractive_indices": [2.183, 2.345, 2.355], "birefringence": 0.171, "reflectance_below_the_gap": 0.155, "electronic_polarisability_Å3_per_formula_unit": 7.45, "static_permittivity_tensor": [[23.8, 0.7, -0.6], [0.7, 22.5, 0.5], [-0.6, 0.5, 15.1]], "electronic_permittivity_tensor": [[5.53, 0.02, 0.01], [0.02, 5.51, 0.01], [0.01, 0.01, 4.77]], "born_charges_e": [{"site": "Fe1", "mean": 2.5, "tensor": [[2.27, 0.25, 0.12], [0.17, 2.55, 0.25], [0.13, 0.31, 2.67]]}, {"site": "Fe2", "mean": 2.49, "tensor": [[2.68, 0.01, -0.26], [-0.05, 2.12, -0.04], [-0.28, -0.06, 2.68]]}, {"site": "Ti1", "mean": 5.11, "tensor": [[5.76, 0.09, -0.19], [0.05, 5.78, 0.17], [-0.04, -0.04, 3.78]]}, {"site": "Ti2", "mean": 5.1, "tensor": [[5.75, 0.07, 0.06], [0.03, 5.78, -0.01], [0.01, 0.17, 3.77]]}, {"site": "O1", "mean": -2.59, "tensor": [[-2.87, 0.64, 0.04], [0.72, -2.65, -0.89], [0.03, -0.77, -2.25]]}, {"site": "O2", "mean": -2.56, "tensor": [[-3.04, 0.9, 0.1], [0.9, -2.52, -0.74], [0.06, -0.71, -2.14]]}, {"site": "O3", "mean": -2.5, "tensor": [[-3.4, -0.61, -0.6], [-0.64, -2.0, 0.29], [-0.59, 0.29, -2.09]]}, {"site": "O4", "mean": -2.53, "tensor": [[-2.03, -0.4, 0.75], [-0.29, -3.39, 0.31], [0.7, 0.32, -2.17]]}, {"site": "O5", "mean": -2.51, "tensor": [[-1.78, -0.32, 0.67], [-0.28, -3.65, 0.32], [0.55, 0.26, -2.1]]}, {"site": "O6", "mean": -2.51, "tensor": [[-3.34, -0.62, -0.69], [-0.6, -2.02, 0.33], [-0.57, 0.23, -2.16]]}], "infrared_active_frequencies_cm-1": [171, 193, 198, 211, 226, 237, 252, 263, 279, 283, 298, 326, 336, 368, 372, 395, 413, 456, 464, 469, 486, 515, 527, 597, 602, 680, 688], "permittivity_that_each_adds": [0.06, 0.3, 0.23, 0.4, 0.2, 0.04, 2.0, 0.09, 0.01, 3.56, 2.81, 0.07, 0.07, 0.15, 0.04, 1.29, 0.97, 0.01, 0.01, 0.03, 0.93, 0.74, 1.01, 0.01, 0.01, 0.13, 0.0], "other_optical_frequencies_cm-1": [], "highest_polar_longitudinal_frequency_cm-1": 777}, "measured": ["Measured on FeTiO3 (ilmenite, R-3): highest zone-centre phonon 681.7 cm⁻¹ (300 K, Raman spectroscopy).", "Measured on FeTiO3 (ilmenite, R-3): refractive index 2.7 (at 589 nm, in the basal plane)."], "ground_state": {"method": "r²SCAN+U", "program": "dft", "energy_above_hull_meV_per_atom": 0, "magnetic_order": "antiferromagnetic"}, "notes_on_the_results": {"notes": ["Of the 15.2 that the ions add to the mean permittivity, 3.56 comes from the vibration at 283 cm⁻¹ (kinetic energy 74% O and 20% Ti), 2.81 from that at 298 cm⁻¹ (77% O and 18% Ti) and 2.00 from that at 252 cm⁻¹ (48% Fe and 47% O). The lowest vibration that adds 0.1 or more is at 193 cm⁻¹ (88% Fe), and adds 0.30. The polar vibrations' mean frequency, weighted by what each adds and taken over inverse squares, is 303 cm⁻¹.", "The lowest optical vibration's kinetic energy is 82% Fe and 15% Ti, and the highest one's 99% O.", "For comparison, the crystal was relaxed again and calculated wholly in PBEsol, with a U of 3.5 eV on Fe. Its volume there is 1.5% smaller. That gives a mean electronic permittivity of 6.48 and a static one of 23.2, with the lowest vibration at 170 cm⁻¹. That relaxation, and any run in PBEsol with phonons or Berry phases, count in this record's times, but not in its values.", "The remaining notes are on the crystal's structure and ground state.", "The crystal's relaxation began in space group R-3 with 10 atoms in the primitive cell, and didn't keep that symmetry."]}, "run_times": {"this_property": ["r²SCAN+U finite-difference Γ-point phonons with their ground state (20 atoms, 80 k-points, spin-polarised): 2.0 h on 16 vCPUs (AMD EPYC).", "r²SCAN+U single point with Berry-phase polarisation, 61 runs (20 atoms, 144 k-points, spin-polarised): 2.3 to 4.0 min each on 16 vCPUs (AMD EPYC), summing to 3.3 h.", "HSE06 single point (20 atoms, 24 k-points, spin-polarised): 15 min on 16 vCPUs (AMD EPYC).", "HSE06 DFPT permittivity and Born charges with their ground state (20 atoms, 24 k-points, spin-polarised): 52 min on 32 vCPUs (AMD EPYC).", "PBEsol+U single point, 4 runs (20 atoms, spin-polarised): from 15 s (24 k-points, light settings) to 35 s (48 k-points) on 4 vCPUs (AMD EPYC), summing to 1.7 min.", "PBEsol+U search for the lowest filling of the orbitals, 2 runs (20 atoms, 18 k-points, spin-polarised, light settings): 21 to 71 s each on 4 vCPUs (AMD EPYC).", "PBEsol+U relaxation, 2 runs (20 atoms, spin-polarised): 39 s (48 k-points, 9 steps) and 66 s (192 k-points, 2 steps) on 16 vCPUs (AMD EPYC).", "PBEsol+U single point with band energies, 2 runs (20 atoms, 192 k-points, spin-polarised): 32 s (bands at 45 k-points) and 46 s (bands at 133 k-points) on 16 vCPUs (AMD EPYC).", "PBEsol+U DFPT Γ-point phonons, permittivity and Born charges with their ground state (20 atoms, 80 k-points, 96-point k-mesh for the field's response in a reduced basis, spin-polarised): 2.2 h on 16 vCPUs (AMD EPYC).", "Together these used 153 vCPU-hours."]}}